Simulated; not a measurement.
{"formula": "Na3BeAlSi2O8", "space_group": "P2_12_12", "property": "large polarons", "method": {"name": "r²SCAN, by Fröhlich's model and Feynman's solution of it, from the band masses, the Born charges and the vibrations at Γ", "program": "dft", "known_error": "In our tests on six simple semiconductors and halides, the electrons' coupling lay within 20% of the value that follows from measurements in five (listed by Devreese, arXiv:cond-mat/0004497) and was half of it in CuCl (whose measured phonon we took from memory), and holes, edges of d or f bands and compounds of Pb, Bi or Po weren't tested."}, "notes": ["Masses are in electron masses, at the polar phonons' energy from each band edge, and α is the Fröhlich coupling. The model leaves out short-range forces, which can trap a carrier whatever its α.", "The remaining notes are on the crystal's structure and ground state.", "The gap in r²SCAN is typically 20 to 30% too narrow, by our tests."], "values": {"electron_frohlich_coupling": 2.56, "electron_polaron_binding_meV": 183, "electron_polaron_mass_m_e": 0.83, "hole_frohlich_coupling": null, "hole_polaron_binding_meV": null, "hole_polaron_mass_m_e": null, "mean_longitudinal_polar_phonon_meV": 69}, "structure": {"cell": {"a": 6.843, "b": 7.173, "c": 7.282}, "sites": [["Na", "2a", 0, 0, 0.0332], ["Na", "4c", 0.2488, 0.213, 0.6765], ["Be", "2a", 0, 0, 0.4319], ["Al", "2b", 0, 0.5, 0.9648], ["Si", "4c", 0.2359, 0.8025, 0.7402], ["O", "4c", 0.0438, 0.6975, 0.8291], ["O", "4c", 0.0822, 0.1638, 0.2928], ["O", "4c", 0.174, 0.914, 0.5573], ["O", "4c", 0.2036, 0.4607, 0.1048]], "relaxed_in": "r²SCAN", "starting_structure": "a calculated one from the Materials Project"}, "ground_state": {"method": "r²SCAN", "program": "dft", "energy_above_hull_meV_per_atom": 0, "magnetic_order": "none"}, "notes_on_the_results": {"notes": ["ε∞ is 2.39 and ε₀ is 5.71, and 1/ε∞ − 1/ε₀, as a mean over directions, is 0.243. The longitudinal polar modes that screen most lie between 24 and 134 meV. One mean stands for them only roughly.", "Electrons, at Γ: the conductivity mass is 0.50, and α uses ⟨√m⟩² = 0.50. Summed over the polar modes, α is 2.56, and with a mean phonon of 69 meV the length √(ħ/2mω) is 10.5 Å. The polaron is bound by 183 meV, and its mass is 0.83.", "Holes, at Γ: their bands are flat in some direction, so they have no mass, and the model doesn't apply."]}, "run_times": {"this_property": ["r²SCAN DFPT Γ-point phonons, permittivity and Born charges with their ground state (30 atoms, 36 k-points, further k-points of its own for the field's response): 85 s on 16 vCPUs (AMD EPYC).", "r²SCAN single point with band energies (30 atoms, 36 k-points, bands at 56 k-points): 20 s on 16 vCPUs (AMD EPYC).", "Together these used 28 vCPU-minutes."]}}